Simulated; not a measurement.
{"formula": "Bi13O20", "space_group": "I23", "property": "relaxed structure and formation energy", "method": {"name": "r²SCAN", "program": "dft", "known_error": "On oxides and halides in our tests, it missed measured formation enthalpies by 0.07 eV per atom and volumes by 1% on average. Its competing phases and elements may have used any of our builds. Put on one zero, their energies agreed within 0.13 meV per atom in nine of ten, but about one magnetic run in fifty ended in another state."}, "notes": ["A learned potential took the relaxation's first steps, and DFT finished it. No distortion of lower symmetry was looked for, except any that an order of spins or orbitals brings, so the crystal may be unstable against one.", "The values with spin–orbit coupling rest on a further run, with no atom moved and the spins started along c. All the others leave it out. In our tests on four compounds of Pb, formation energies lay 0.12 eV per atom below measured enthalpies on average without the coupling, and 0.03 below with it.", "The hull is built from a list of measured and predicted phases of these elements, in the same method. Most of those were relaxed by a learned potential and then loosely by DFT, which in a few left the potential's cell as it was.", "Without spin–orbit coupling, which lowers free atoms of Tl, Pb, Bi and Po, the cohesive energy is too high.", "A label such as Bi1 counts that element's sites, in the structure's order.", "The formation energy is relative to rhombohedral Bi and O₂ molecules.", "Our list of phases has no other structure of this formula, so none was compared.", "r²SCAN can choose the wrong magnetic order, or give one to a crystal that really has none."], "caution": "Some of these results are doubtful; see the notes after them.", "structure": {"cell": {"a": 10.322}, "sites": [["Bi", "2a", 0, 0, 0], ["Bi", "24f", 0.016, 0.1772, 0.6789], ["O", "8c", 0.1187, 0.1187, 0.1187], ["O", "8c", 0.3133, 0.3133, 0.3133], ["O", "24f", 0.0091, 0.3665, 0.2584]], "relaxed_in": "r²SCAN", "before_relaxation": {"source": "a calculated one from the Materials Project", "space_group": "I23", "cell": {"a": 10.288}, "sites": [["Bi", "2a", 0, 0, 0], ["Bi", "24f", 0.0146, 0.1762, 0.6783], ["O", "8c", 0.12, 0.12, 0.12], ["O", "8c", 0.3142, 0.3142, 0.3142], ["O", "24f", 0.0083, 0.3674, 0.2563]]}}, "values": {"formation_energy_eV_per_atom": -1.245, "energy_above_hull_meV_per_atom": 24, "cohesive_energy_eV_per_atom": 3.87, "band_gap_eV": 0.74, "gap_is_direct": false, "least_direct_gap_eV": 1.42, "density_g_per_cm3": 9.17, "volume_Å3_per_atom": 16.66, "magnetic_order": "ferromagnetic", "kind_of_order_is_decided_in_this_method": false, "net_moment_μB_per_formula_unit": 1.0, "formation_energy_with_spin_orbit_eV_per_atom": -1.077, "band_gap_with_spin_orbit_eV": 0.7, "dimensions_of_bonding": 3, "is_polar": false, "nearest_neighbours_Å": {"Bi–O": 2.07}, "neighbours": {"Bi1": "4 O at 2.12 Å [BiO₄ tetrahedron]", "Bi2": "5 O (3 at 2.07 to 2.24 and 2 at 2.57 to 2.58 Å)", "O1": "4 Bi (1 at 2.12 and 3 at 2.58 Å)", "O2": "3 Bi at 2.24 Å", "O3": "3 Bi (1 at 2.07, 1 at 2.23 and 1 at 2.57 Å, the nearest two 121° apart)"}, "shortest_distances_of_other_pairs_Å": {"Bi–Bi": 3.67}, "lowest_mixture_of_other_formulas": [{"formula": "Bi2O3", "space_group": "P2_1/c", "share_of_atoms": 0.833, "formation_energy_eV_per_atom": -1.284, "structure_is_from": "the Materials Project"}, {"formula": "Bi4O7", "space_group": "P-1", "share_of_atoms": 0.167, "formation_energy_eV_per_atom": -1.197, "structure_is_from": "the Materials Project"}], "energy_above_that_mixture_meV_per_atom": 24}, "measured": ["Measured: volume 16.32 Å³/atom (diffraction)."], "notes_on_the_results": {"notes": ["Another state ties with parallel spins, which are shown by convention.", "Through its 4 O, Bi1 shares corners with 12 Bi (Bi–O–Bi 107°). Through its 5 O, Bi2 shares an edge with 1 Bi, and corners with 9 Bi (Bi–O–Bi 107 to 121°).", "The relaxed crystal is itself among the listed phases, one from the Materials Project, and the Materials Project or the COD lists a sample in its space group.", "The magnetic order is undecided, since the lowest states are too close to rank with confidence.", "The gap depends on the order: in r²SCAN and on the same k-points, another state, with opposed spins and no net moment, has a gap that is 0.06 eV wider.", "The band gap runs from the top of the valence bands at H in the majority spin to the bottom of the conduction bands at Γ in the other. The least direct gap within one spin lies at Γ.", "Where a spin is spread over several atoms, as here, the gap in r²SCAN was typically about half of HSE06's in our tests."]}, "run_times": {"relaxation_and_ground_state": ["The learned potential PET-MAD, first guess at the structure, which DFT may not use (33 atoms): 12 s on 4 vCPUs (AMD EPYC).", "r²SCAN single point, 4 runs (33 atoms): from 15 s (3×3×3 k-mesh, light settings) to 36 s (32 k-points, spin-polarised, light settings) on 4 vCPUs (AMD EPYC), summing to 1.8 min.", "r²SCAN single point, 7 runs (spin-polarised): from 12 s (33 atoms, 3×3×3 k-mesh, light settings) to 40 s (66 atoms, 54 k-points) on 16 vCPUs (AMD EPYC), summing to 3.0 min.", "r²SCAN relaxation (33 atoms, 32 k-points, spin-polarised, 6 steps): 33 s on 16 vCPUs (AMD EPYC).", "r²SCAN single point with band energies, 2 runs (33 atoms, 108 k-points, spin-polarised): 33 s (bands at 4 k-points) and 51 s (bands at 21 k-points) on 16 vCPUs (AMD EPYC).", "r²SCAN single point with band energies (33 atoms, 3×3×3 k-mesh, bands at 10 k-points, spin-polarised): 2.1 min on 4 vCPUs (Intel Xeon Platinum 8259CL).", "r²SCAN+SOC single point with band energies (33 atoms, 3×3×3 k-mesh, bands at 10 k-points): 4.4 min on 16 vCPUs (AMD EPYC).", "Together these used 2.8 vCPU-hours."]}}